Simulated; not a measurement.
{"property": "migration barrier, by several methods", "host": "Ga2O3", "host_structure": "β-phase", "defect": "interstitial F", "charge": 1, "unpaired_electrons": 0, "definition": "The highest point of the lowest path that was found on which the guest can travel without end in at least one direction, counted from the defect's lowest form (a form is a relaxed local minimum), at a fixed charge and spin. As for diffusion in equilibrium, the path needn't pass through that form, though a guest that starts there has to get out of it first. The guest may take a host atom's site while that atom stays beside it (within 3.3 Å for the lowest form, unless the path has a lower one, and about 4.5 Å on the way, or 0.3 Å more in the larger cell). It leaves out the energy to form the defect, and any trapping at others. That path is r²SCAN's, for travel along [0 1 0]. A rough first look in r²SCAN tried the charges +1 and −1. This one was taken as the lowest of those over part of the gap. It needn't be the stable one at a given Fermi level.", "in_every_method": "The structures are r²SCAN's, in fixed supercells on the host's r²SCAN lattice, and the other methods' values are at those. A method shares the doubts of those that it builds on. There is no zero-point, thermal or spin–orbit term, and the two functionals have no added dispersion term. The values are for supercells with no spin polarisation, and a state with opposite moments on two parts of the defect can be lower. A charged cell has a uniform background, and no correction, which would nearly cancel in a barrier.", "check_against_measurements": "The only measured barriers of interstitials in oxides were of H, Li and He in TiO₂, SnO₂ and In₂O₃. The methods agreed far better with each other than with those. The search can miss a lower form or path, which no later method would mend, and a measured barrier can include trapping or be along a harder direction.", "methods": [{"method": "r²SCAN", "program": "dft", "how": "Plane-wave PAW DFT, on the host's r²SCAN lattice, with the supercell fixed and all atoms free. Forms were relaxed from many starts and joined by climbing-image elastic bands, in r²SCAN at 420 eV, in 90 sites with one mean-value k-point. The search then went on from its low forms and hops in 240 sites with one mean-value k-point. In all it took 263 relaxations and 225 bands in r²SCAN. r²SCAN's barrier is from single points on the deciding structures, at 520 eV with 2×2×2 k-points. Those runs were made earlier, and aren't among the times below.", "known_error": "It missed 5 measured barriers in oxides by 0.42 eV on average (at worst 1.16 too low).", "doubts": ["Some of these results are doubtful; see the notes after them."], "barrier_eV": 1.4, "notes_on_the_results": {"doubts": ["The lowest form's or the saddle's largest moves, in the smaller cell and then in HSE06, add up to over 0.8 Å, so HSE06's value is less sure. That was in the earlier runs, in which HSE06 also relaxed the structures.", "At the highest saddle the closed shell isn't the lowest electronic state. With opposite spins free to part, and no net moment, a single point is lower in HSE06, at its own highest saddle in the smaller cell, by 0.12 eV. The barrier as calculated is the closed shell's, and so may be too high. That was in the earlier runs, in which HSE06 also relaxed the structures."]}}, {"method": "HSE06", "program": "dft", "how": "r²SCAN's value, plus the change from r²SCAN to HSE06 in self-consistent single points, in 90 sites at 520 eV with one mean-value k-point.", "known_error": "It missed 5 measured barriers in oxides by 0.44 eV on average (at worst 1.17 too low).", "doubts": ["Some of these results are doubtful; see the notes after them."], "barrier_eV": 1.48, "notes_on_the_results": {"doubts": ["In earlier runs, with structures that HSE06 relaxed itself, its barrier was 1.94 eV, so r²SCAN's may not suit this or the later methods."]}}, {"method": "RPA+ on r²SCAN's orbitals", "program": "dft", "how": "r²SCAN's value, plus the change from r²SCAN to exact exchange with random-phase correlation and a local short-range correction, evaluated once on r²SCAN's orbitals. That is for the whole cell of 90 sites at 500 eV, without the cores' correlation, at the one k-point (½, ½, 0).", "known_error": "It missed 5 measured barriers in oxides by 0.47 eV on average (at worst 1.16 too low). Another k-point moved its change by up to 0.24 eV in a test with a small gap, and by 0.03 or less in four others.", "barrier_eV": 1.41, "each_run_with_its_scf": ["24.0 minutes on 32 vCPUs, with 24 GiB", "21.1 minutes on 32 vCPUs, with 24 GiB"]}, {"method": "RPA+ on HSE06's orbitals", "program": "dft", "how": "HSE06's value, plus the change from HSE06 to exact exchange with random-phase correlation and a local short-range correction, evaluated once on HSE06's orbitals. That is for the whole cell of 90 sites at 500 eV, without the cores' correlation, at the one k-point (½, ½, 0).", "known_error": "It missed 5 measured barriers in oxides by 0.47 eV on average (at worst 1.16 too low). Other k-points moved its change by up to 0.05 eV in five hops in Si and Ge.", "barrier_eV": 1.42, "each_run_with_its_scf": ["28.0 minutes on 32 vCPUs, with 34 GiB", "34.6 minutes on 32 vCPUs, with 34 GiB"]}, {"method": "CCSD(T) embedded in RPA+", "program": "dft", "how": "The value in RPA+ on HSE06's orbitals, plus the change when coupled cluster with singles, doubles and perturbative triples replaces it for 62 electrons on and around 1 F, 2 O and 4 Ga, in the same cell and at the same k-point. It keeps about 8 to 11 virtual natural orbitals for each occupied one, with an MP2 correction for more. The rest of the crystal stays in RPA+.", "known_error": "It missed 5 measured barriers in oxides by 0.46 eV on average (at worst 1.13 too low). A larger region or more virtual orbitals moved it by up to 0.03 eV in five simple closed-shell hops.", "barrier_eV": 1.44, "each_run_with_its_scf_and_rpa": ["73.7 minutes on 32 vCPUs, with 41 GiB", "62.3 minutes on 32 vCPUs, with 41 GiB"]}], "warnings_in_those_runs": {"correlation_precision": "With these settings, the correlated method runs partly below double precision."}, "structures": {"about": "r²SCAN's places in the smaller cell, in Å, of the atoms near the change, at the minimum and then at the saddle, where like atoms are paired by nearness. The saddle needn't lie beside the minimum, so the arrows needn't show a single hop, and an atom's periodic image may be nearer to the guest than the place that is shown. A star marks CCSD(T)'s region.", "unit_cell_ang": [[12.255, 0.0, 0.0], [0.0, 3.039, 0.0], [-1.386, 0.0, 5.64]], "supercell_ang": [[0.0, -9.117, 0.0], [7.513, -4.558, -5.64], [10.869, 0.0, 5.64]], "atoms": ["F* 0.00 0.00 0.00 → -1.34 -0.08 0.27", "O* -1.93 -0.91 1.19 → 0.09 -0.08 0.06", "O* -2.63 -2.13 0.91 → -2.78 -1.64 1.25", "Ga* -2.95 0.05 2.50 → -3.02 -0.08 2.41", "Ga* 0.21 -0.11 1.93 → 0.43 -0.08 2.08", "Ga* 0.21 1.54 -1.30 → 0.21 1.55 -1.32", "Ga* 0.20 -1.69 -1.31 → 0.21 -1.71 -1.32", "O -2.57 1.52 1.26 → -2.77 1.47 1.26", "O -1.03 0.03 3.26 → -1.09 -0.08 3.07", "Ga -3.19 -1.69 -0.80 → -3.10 -1.62 -0.56", "Ga -3.05 1.40 -0.50 → -3.10 1.46 -0.56", "O 0.33 -0.09 -2.53 → 0.30 -0.08 -2.54", "O 2.04 -1.58 -0.83 → 2.05 -1.59 -0.82", "O 2.07 1.46 -0.87 → 2.06 1.43 -0.82", "O -1.70 -1.59 -1.88 → -1.72 -1.61 -1.84", "O -1.70 1.41 -1.81 → -1.72 1.44 -1.84", "O 1.21 1.42 2.03 → 1.29 1.49 2.07", "O 1.22 -1.61 2.04 → 1.29 -1.65 2.07", "Ga -3.00 -3.22 2.46 → -3.00 -3.13 2.40", "O -3.12 -1.58 3.72 → -3.14 -1.59 3.81", "O -4.07 -0.11 -0.82 → -4.07 -0.08 -0.85", "O -0.18 2.95 -0.03 → -0.21 2.93 -0.03", "O -1.09 -3.10 3.07 → -1.09 -3.11 3.06", "O -0.15 -3.10 -0.05 → -0.21 -3.09 -0.03", "Ga 3.03 -0.07 -0.53 → 3.08 -0.08 -0.54", "O -4.80 -0.11 2.00 → -4.91 -0.08 2.09", "Ga 0.23 -3.13 1.75 → 0.24 -3.13 1.76"]}, "run_times": ["r²SCAN single point, in the DFT code, 2 runs (91 atoms): 10 to 12 s each on 16 vCPUs (AMD EPYC).", "HSE06 single point, in the DFT code, 2 runs (91 atoms): 43 to 50 s each on 16 vCPUs (AMD EPYC).", "RPA+ single point on r²SCAN's orbitals, in the DFT code, 2 runs (91 atoms): 1,267 to 1,443 s each on 32 vCPUs (AMD EPYC).", "RPA+ single point on HSE06's orbitals, in the DFT code, 2 runs (91 atoms): 1,682 to 2,081 s each on 32 vCPUs (AMD EPYC).", "CCSD(T) within RPA+ single point on HSE06's orbitals, in the DFT code, 2 runs (91 atoms): 3,741 to 4,426 s each on 32 vCPUs (AMD EPYC)."]}